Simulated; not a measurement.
{"formula": "SrMgAsF", "space_group": "P4/nmm", "property": "surface energy and band edges", "of": {"face": "(1 0 0)", "termination": "SrMgAsF, with SrMgAsF at 2.13 Å beneath it as cut"}, "method": {"name": "r²SCAN on a slab, with HSE06 for the band edges that are marked so", "program": "dft", "known_error": "In our tests on ten faces, ionisation energies were on average 0.4 eV off in HSE06 and 0.8 in r²SCAN, and up to 1.1 and 1.7 too low (MgO), and seven faces' affinities 0.3 and 0.4 eV off on average, and up to 0.9 and 1.2; the surface energy is untested."}, "notes": ["The band edges are the crystal's own, and leave out the face's states in the gap.", "The cut breaks 10.3 Sr–As (3.45 Å), 5.1 Mg–As (2.66 Å) and 5.1 Sr–F (2.50 Å) bonds per nm², for the two new faces together.", "The slab is bare and stoichiometric. A learned potential (PET-OMat) chose its cut and starting positions, from which r²SCAN relaxed it, with its middle held. A reconstruction may have been missed.", "The remaining notes are on the crystal's structure and ground state.", "The gap in r²SCAN is typically 20 to 30% too narrow, by our tests."], "structure": {"origin_choice": 2, "cell": {"a": 4.261, "c": 9.153}, "sites": [["Sr", "2c", 0.25, 0.25, 0.3567], ["Mg", "2a", 0.75, 0.25, 0], ["As", "2c", 0.25, 0.25, 0.8263], ["F", "2b", 0.75, 0.25, 0.5]], "relaxed_in": "r²SCAN", "starting_structure": "a calculated one, made by putting other elements into a structure from the Materials Project or the Crystallography Open Database and relaxing it with the learned potential PET-OMat", "slab": {"atoms": 40, "thickness_A": 21.3, "surface_cell": {"a": 4.26, "b": 9.15, "gamma": 90.0}}}, "values": {"surface_energy_J_per_m2": 0.88, "ionisation_energy_eV": 4.08, "electron_affinity_eV": 2.14, "ionisation_energy_hse06_eV": 4.26, "electron_affinity_hse06_eV": 2.1, "gap_at_face_eV": 1.66, "filled_surface_states_above_valence_top_eV": 0.28, "tensile_surface_stress_averaged_over_directions_N_per_m": -0.5, "outer_atoms_move_out_from_slab_middle_A": {"Sr": -0.35, "Mg": 0.08, "As": 0.01, "F": -0.21}}, "ground_state": {"method": "r²SCAN", "program": "dft", "energy_above_hull_meV_per_atom": 19, "magnetic_order": "none"}, "run_times": {"this_property": ["The learned potential PET-OMat, first guess at the structure, which DFT may not use (8 atoms): 8 s on 4 vCPUs (Intel Xeon).", "The learned potential PET-OMat, screening and relaxations of candidate slabs, 3 runs (at most 128 atoms): from 34 s (1 face) to 2.7 min (12 faces) on 16 vCPUs (Intel Xeon), summing to 3.9 min.", "r²SCAN relaxation in a fixed cell, 8 runs (8 k-points, cell with vacuum): from 13 s (24 atoms, 5 steps) to 31 s (40 atoms, 5 steps) on 16 vCPUs, summing to 3.0 min.", "r²SCAN single point, 11 runs: from 6 s (8 atoms, 70 k-points) to 36 s (32 atoms, 10 k-points, cell with vacuum) on 4 vCPUs (AMD EPYC), summing to 3.6 min.", "r²SCAN single point, 4 runs (cell with vacuum): from 17 s (40 atoms, 10 k-points) to 26 s (48 atoms, 10 k-points) on 16 vCPUs (AMD EPYC), summing to 86 s.", "r²SCAN single point with band energies, 4 runs (bands at 21 k-points, cell with vacuum): from 38 s (40 atoms, 10 k-points) to 48 s (48 atoms, 10 k-points) on 16 vCPUs (AMD EPYC), summing to 2.8 min.", "r²SCAN single point with band energies, 2 runs (8 atoms, bands at 1 k-point): 4 s (75 k-points) and 5 s (64 k-points) on 4 vCPUs (AMD EPYC).", "HSE06 single point with band energies (8 atoms, 64 k-points, bands at 1 k-point): 17 s on 16 vCPUs (AMD EPYC).", "HSE06 single point, 4 runs (cell with vacuum): from 30 s to 37 s (both of those: 24 atoms, 6 k-points) on 16 vCPUs (AMD EPYC), summing to 2.2 min.", "Together these used 3.9 vCPU-hours.", "These runs were for 4 cuts of its faces together."]}}